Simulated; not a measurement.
{"formula": "SrTeO4", "space_group": "Pbcn", "property": "point defect", "of": {"defect": "C on O's site", "site": ["O", "8d", 0.1874, 0.4577, 0.5724]}, "method": {"name": "r²SCAN supercell at one k-point, searched from several starting structures in PBEsol, corrected for its size, and set against HSE06's band edges", "program": "VASP 6.6.1, with our DFT code for the band edges and the permittivity, and pydefect 0.10.1 for the correction", "known_error": "Twenty-four acceptors' levels were 0.26 eV from measured ones on average, and mostly too deep; formation energies were 0.5 eV off for Schottky and Frenkel pairs, nearly all in halides, and a like calculation of neutral oxygen vacancies was 0.8 eV off."}, "notes": ["The remaining notes are on the crystal's structure and ground state.", "The gap in r²SCAN is typically 20 to 30% too narrow, by our tests."], "caution": "Some of these results are doubtful; see the notes after them.", "values": {"stable_charges": null, "transition_levels": null, "formation_energy_with_fermi_level_at_valence_band_top_eV": null, "formation_energy_with_fermi_level_in_mid_gap_eV": null}, "structure": {"cell": {"a": 5.6, "b": 13.15, "c": 5.03}, "sites": [["Sr", "4c", 0, 0.1664, 0.25], ["Te", "4c", 0, 0.4302, 0.25], ["O", "8d", 0.1874, 0.4577, 0.5724], ["O", "8d", 0.2143, 0.3333, 0.1314]], "relaxed_in": "r²SCAN", "starting_structure": "a measured one from the Crystallography Open Database"}, "ground_state": {"method": "r²SCAN", "program": "our DFT code", "energy_above_hull_meV_per_atom": 0, "magnetic_order": "none"}, "notes_on_the_results": {"notes": ["Charges from +4 to −2 were calculated, in a supercell of 96 atoms whose images lie 11.2 Å apart. There, at one mean-value k-point, away from Γ, VASP relaxed 24 defect structures with PBEsol, and then, with r²SCAN, the best at each charge that the defect held. A relaxation stops, often at its first step in the second functional, once it is predicted to gain under 4 meV more in the first or 8 meV in the second, and that gain is counted. One that runs out of steps may have up to 50 meV left. The size correction (after Kumagai and Oba) uses a static permittivity of 7.2 to 12.7 by axis. Of two sites it is on the one that is lowest at a charge of −2, by 1.71 eV in PBEsol. Its other charges were started only there, and on another site its levels may differ.", "The band edges are HSE06's, by our DFT code, 4.3 eV apart. Aligned by the mean electrostatic potential, HSE06's valence-band top lies 0.85 eV below r²SCAN's, and its conduction-band bottom 0.35 eV above r²SCAN's, whose gap is 3.12 eV with the supercell's settings. These values leave out spin–orbit coupling, which hardly changes the ground state's gap. Unless it is said below, a deep level stays put while those edges move, so its depth changes by that edge's shift.", "The defect's levels aren't settled, since at a charge of +4 a run didn't finish or didn't settle.", "The study goes on without counting those runs of the defect, so none of the numbers below is settled. As the Fermi level rises through the gap, the defect's charge goes from +2 to 0, then −2. (+2/0) lies 2.47 eV above the valence-band top and 1.85 eV below the conduction-band bottom. It takes more than one electron at once (negative U), and there the charge +1 lies 0.31 eV higher. (0/−2) lies 3.64 eV above the valence-band top and 0.68 eV below the conduction-band bottom. It takes more than one electron at once (negative U), and there the charge −1 lies 0.36 eV higher.", "At a charge of −2, it has 3 O at 1.26 to 1.30 Å, where O had 2 Te at 1.97 to 2.02 Å and 1 Sr at 2.55 Å (of which 1 Sr is now 5.57 Å away and 2 Te are now 2.91 to 3.31 Å away), and lies 3.2 Å off the site, and 2 O atoms have moved 1.4 to 1.6 Å off their sites. At a charge of 0, it has 3 O at 1.26 to 1.34 Å, where O had 2 Te at 1.97 to 2.02 Å and 1 Sr at 2.55 Å (of which 1 Sr is now 5.48 Å away and 2 Te are now 2.73 to 3.32 Å away), and lies 3.0 Å off the site, and 2 O atoms have moved 1.3 to 1.6 Å off their sites. At a charge of +2, it has 3 O at 1.25 to 1.34 Å, where O had 2 Te at 1.97 to 2.02 Å and 1 Sr at 2.55 Å (of which 1 Sr is now 5.56 Å away and 2 Te are now 2.76 to 3.14 Å away), and lies 2.9 Å off the site, and 3 O atoms have moved 0.9 to 1.0 Å off their sites.", "Formation energy, not settled: 4.04 eV with the Fermi level in mid-gap (−0.28 eV at the valence-band top and 3.30 eV at the conduction-band bottom), under the conditions of growth that favour the defect most, with chemical potentials, counted from the elements at 0 K, of −2.76 eV for C and −1.10 eV for O, in equilibrium with solid SrCO₃ from the Materials Project, solid Sr₃Te₄O₁₁ from the Materials Project and solid SrTe₃O₈ from the Materials Project. Where the energy is below zero, the defect would form until it had moved the Fermi level.", "At a charge of 0 the defect can capture a hole from the valence-band top, which frees 2.16 eV. Its luminescence isn't settled, since its levels aren't, so these numbers are only for information. The atoms then move, by 9.4 amu^½ Å in mass-weighted distance, and give 1.13 eV to phonons, so the emission peaks at 1.03 eV. Of that relaxation, 0.29 eV is the correction for the cell's size, mostly for the ions' polarisation beyond it. The motion and its forces are only those within the cell. By the forces that set off that motion, the phonons' mean energy is 43 meV, and so the Huang–Rhys factor is 26. That makes the band 0.52 eV wide at half its height in the cold, and 0.63 eV at 300 K. The two states' parabolas cross 0.24 eV up, which is the classical barrier to capture without light. Any error in HSE06's gap passes into these energies. This capture is at the level (+1/0), 2.16 eV above the valence-band top and 2.16 eV below the conduction-band bottom. That isn't among the levels above, since the state at a charge of +1 misses being stable by 0.31 eV where it comes nearest. In that state, with one unpaired electron and 82% of the atoms' spin on one Te and four O, it has 3 O at 1.27 to 1.30 Å, where O had 2 Te at 1.97 to 2.02 Å and 1 Sr at 2.55 Å (of which 1 Sr is now 5.52 Å away and 2 Te are now 2.68 to 3.29 Å away), and lies 2.9 Å off the site, and 2 O atoms have moved 1.0 to 1.2 Å off their sites.", "At a charge of +4 and −2 at least one starting structure didn't settle, or rearranged the whole cell, and is left out.", "At a charge of −2, 0 and +2 it has moved so far that it is really an interstitial beside a vacancy. Only the nearest neighbours are listed, so longer bonds may be left out."]}, "run_times": {"this_property": ["Our DFT code, r²SCAN single point (24 atoms, 24 k-points): 13 s on 4 vCPUs (Intel Xeon 6975P-C).", "Our DFT code, HSE06 single point with band energies (24 atoms, 18 k-points, bands at 1 k-point): 83 s on 16 vCPUs (AMD EPYC).", "Our DFT code, r²SCAN single point with band energies (24 atoms, 64 k-points, bands at 4 k-points): 21 s on 4 vCPUs (AMD EPYC).", "Our DFT code, r²SCAN DFPT Γ-point phonons, permittivity and Born charges with their ground state (24 atoms, 24 k-points, further k-points of its own for the field's response): 5.6 min on 4 vCPUs (Intel Xeon Platinum 8259CL).", "pydefect, finite-size charge corrections, 27 runs: 2 to 3 s each on 4 vCPUs (AMD EPYC), summing to 71 s.", "Its runs, timed or not, include those on the perfect crystal, and any on an element, but not those behind its hull of competing phases."]}}